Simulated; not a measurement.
{"material": "amorphous B₆₇Si₃₃ at 2.171 g/cm³", "family": "covalent amorphous films", "design": {"base": "B", "second": "Si", "second_percent": 33, "third": null, "third_percent": 0, "fourth": null, "fourth_percent": 0, "packing": 91}, "nominal_atomic_percent": {"B": 67.0, "Si": 33.0}, "method": "One cell of this glass, which learned potentials quenched from the melt and DFT then relaxed. One cell's values scatter about the glass's. Springs hindered gas molecules from forming while it was hot, and where there is Si they also hinder any O from bonding to C or H. The density is an input. So fast a quench leaves far more dangling bonds than a real film has, and the composition may really crystallise or unmix. VASP then calculated the cells in r²SCAN+rVV10 at one k-point, without spin. A cell counts as relaxed if no force is over 0.15 eV/Å. A learned potential proposes how the ions follow a strain or a field, and directions in which it slides are pinned. That can leave one cell's modulus a fifth too high. The moduli are Voigt's averages, an upper bound. Neighbours are counted within 0.4 Å of the sum of their covalent radii but not across four-membered rings, and their means are over the atoms other than hydrogen. The mean bond length averages each kind of bond's median, and leaves out bonds to hydrogen. The formation energy is from the elements' crystals and molecules, whose runs had their own cutoff and k-meshes, with no correction. The electrons' responses are plain r²SCAN's. The spectrum is of independent electrons on a finer mesh, with the empty bands raised by HSE06's shift. The index is at 633 nm, from ε∞ in a finite field, with that spectrum's dispersion. A defect's absorption can pull a cell's index below √ε∞.", "check_against_measurements": {"summary": "Against measurements on deposited films, at their measured densities, this method's mean error, and its root-mean-square error in a change, were: Young's modulus 15% high and 31% (9 cases, and 4 with no value); index 31% high and 76% (10 cases, and 7 with no value); dielectric constant κ 4% low and 23% (13 cases, and 1 with no value). Over amorphous materials of all sorts, they were 1% high and 2% for 50 bond lengths, and 1% high and 13% for 53 coordination numbers. The index did no better than predicting no change. No formation energy or thermal conductivity was compared.", "properties": {"Young's modulus": {"bar": "missed, with an error in a change of 31%, against a bar of 22% and 143% for predicting no change", "least_change_taken_as_resolved": "37%"}, "dielectric constant κ": {"bar": "missed, with an error in a change of 23%, against a bar of 15% and 40% for predicting no change", "least_change_taken_as_resolved": "27%"}, "mean bond length": {"bar": "missed, with an error in a change of 2.7% among films, against a bar of 2% and 22% for predicting no change", "least_change_taken_as_resolved": "4%"}, "mean coordination number": {"bar": "missed, with an error in a change of 13% (15% among films), against a bar of 10% and 69% for predicting no change", "least_change_taken_as_resolved": "17%"}}, "failed": {"refractive index": "an error in a change of 76%, against a bar of 3.5% and 18% for predicting no change"}}, "atoms_in_the_cell": {"B": 66, "Si": 33}, "density_g_per_cm3": 2.171, "youngs_modulus_gpa": 150.436, "mean_coordination": 5.051, "mean_bond_length_angstrom": 1.948, "formation_energy_ev_per_atom": 0.349, "pressure_gpa": -3.543, "bulk_modulus_gpa": 91.899, "shear_modulus_gpa": 61.294, "hse06_gap_between_levels_at_gamma_ev": 0.39, "failures": ["It gave no response to a field. Its gap in r²SCAN is under 0.25 eV, which is too narrow for a finite field."], "structure_from_the_learned_potential": {"cubic_cell_side_angstrom": 10.785, "positions_angstrom": {"B": [[2.156, 4.247, 9.518], [8.909, 0.808, 1.389], [8.78, 5.913, 9.48], [0.068, 2.472, 2.637], [1.028, 1.346, 8.72], [7.148, 1.586, 3.527], [5.432, 2.326, 6.811], [10.582, 2.217, 9.71], [10.033, 5.462, 3.801], [7.577, 2.957, 9.011], [0.83, 4.812, 8.547], [0.469, 0.645, 10.24], [6.372, 3.702, 6.357], [6.054, 4.911, 5.348], [7.966, 0.063, 8.171], [10.157, 7.225, 3.846], [1.797, 4.359, 0.49], [0.442, 8.012, 4.996], [0.527, 6.641, 8.746], [7.671, 4.024, 7.527], [8.876, 6.424, 6.291], [2.203, 5.871, 8.613], [8.038, 3.723, 5.779], [2.096, 7.483, 9.321], [8.078, 0.305, 6.345], [0.313, 9.934, 2.555], [8.753, 9.448, 8.771], [0.868, 6.302, 4.318], [8.228, 5.828, 7.807], [10.279, 1.592, 4.052], [7.378, 10.216, 1.416], [0.173, 5.2, 0.623], [6.103, 3.349, 8.083], [0.307, 4.495, 4.612], [1.917, 7.663, 0.315], [8.691, 6.498, 4.438], [7.622, 0.663, 0.29], [9.381, 1.056, 10.467], [9.074, 4.732, 6.797], [3.064, 4.515, 5.691], [1.372, 6.953, 5.945], [7.23, 1.042, 1.933], [10.404, 2.024, 7.876], [9.375, 0.742, 7.331], [1.435, 3.61, 5.516], [0.538, 7.868, 10.111], [1.79, 6.044, 1.188], [1.055, 10.415, 8.675], [9.023, 4.966, 5.134], [1.014, 9.508, 4.32], [0.949, 2.824, 4.058], [10.311, 5.186, 9.588], [1.57, 5.321, 5.607], [10.17, 6.653, 10.236], [7.536, 1.198, 9.484], [0.271, 0.436, 7.31], [0.343, 7.03, 0.844], [9.361, 7.858, 5.318], [10.373, 9.703, 7.892], [10.25, 0.765, 2.449], [8.976, 1.842, 8.83], [2.092, 1.994, 5.109], [10.372, 10.603, 3.987], [4.142, 3.089, 2.871], [5.637, 6.168, 4.468], [0.47, 3.873, 10.104]], "Si": [[10.553, 7.777, 7.075], [2.463, 6.41, 3.081], [3.769, 1.617, 4.145], [6.408, 6.654, 8.205], [3.252, 5.807, 10.398], [2.199, 9.321, 1.501], [6.085, 2.829, 2.422], [9.912, 4.262, 2.125], [2.53, 2.604, 8.516], [5.41, 4.937, 9.429], [3.05, 6.203, 6.823], [7.797, 8.264, 1.347], [6.189, 0.501, 7.07], [7.548, 4.533, 10.349], [10.371, 9.607, 9.944], [2.284, 2.904, 1.913], [5.13, 7.188, 6.241], [0.036, 3.81, 7.042], [1.015, 0.404, 5.459], [7.562, 4.55, 1.88], [4.555, 9.505, 6.716], [3.524, 2.766, 6.471], [2.85, 8.786, 3.596], [7.115, 6.555, 3.133], [8.684, 9.752, 4.952], [7.954, 7.794, 9.732], [4.047, 4.871, 3.957], [6.884, 10.341, 3.433], [8.439, 1.936, 5.024], [1.299, 0.732, 1.27], [10.102, 8.191, 2.098], [2.616, 9.175, 8.29], [4.597, 10.19, 4.374]]}}, "structure_relaxed_by_dft": {"cubic_cell_side_angstrom": 10.785, "positions_angstrom": {"B": [[2.095, 4.265, 9.551], [8.997, 0.864, 1.374], [8.703, 5.871, 9.508], [0.03, 2.507, 2.698], [1.037, 1.381, 8.679], [7.103, 1.584, 3.53], [5.401, 2.273, 6.932], [10.565, 2.204, 9.696], [9.934, 5.331, 3.958], [7.574, 2.904, 9.076], [0.809, 4.768, 8.52], [0.554, 0.691, 10.212], [6.323, 3.645, 6.467], [6.636, 4.761, 5.228], [7.955, 0.057, 8.176], [10.131, 7.173, 3.861], [1.744, 4.377, 0.522], [0.368, 7.973, 5.023], [0.48, 6.63, 8.765], [7.657, 3.937, 7.59], [8.662, 6.419, 6.31], [2.144, 5.886, 8.625], [7.918, 3.665, 5.784], [2.049, 7.474, 9.322], [8.088, 0.292, 6.33], [0.373, 9.917, 2.547], [8.786, 9.447, 8.74], [0.796, 6.332, 4.399], [8.232, 5.765, 7.842], [10.318, 1.578, 4.125], [7.298, 10.144, 1.428], [0.086, 5.199, 0.627], [6.113, 3.355, 8.153], [0.426, 4.557, 4.792], [1.862, 7.689, 0.341], [8.664, 6.54, 4.399], [7.665, 0.637, 0.32], [9.463, 0.902, 10.459], [8.983, 4.687, 6.748], [3.22, 4.532, 5.716], [1.467, 7.005, 5.902], [7.394, 0.895, 2.002], [10.395, 2.029, 7.839], [9.382, 0.696, 7.355], [1.646, 3.651, 5.433], [0.483, 7.898, 10.168], [1.719, 6.036, 1.238], [1.08, 10.46, 8.717], [8.49, 5.046, 5.093], [1.002, 9.488, 4.346], [1.024, 2.862, 4.029], [10.246, 5.189, 9.526], [2.009, 5.446, 5.101], [10.166, 6.627, 10.223], [7.53, 1.163, 9.496], [0.277, 0.456, 7.298], [0.275, 7.02, 0.858], [9.36, 7.838, 5.421], [10.414, 9.751, 7.912], [10.33, 0.814, 2.447], [8.964, 1.811, 8.814], [2.124, 1.978, 5.083], [10.37, 10.582, 3.987], [4.092, 3.145, 2.853], [5.692, 6.026, 4.556], [0.407, 3.869, 10.101]], "Si": [[10.692, 7.822, 7.124], [2.476, 6.473, 3.071], [3.757, 1.615, 4.066], [6.425, 6.788, 8.121], [3.212, 5.818, 10.404], [2.406, 9.377, 1.323], [6.051, 2.978, 2.675], [9.865, 4.286, 2.201], [2.402, 2.744, 8.395], [5.431, 5.057, 9.359], [3.046, 6.177, 6.868], [7.722, 8.213, 1.27], [6.191, 0.463, 7.108], [7.495, 4.479, 10.384], [10.38, 9.679, 9.969], [2.241, 2.9, 1.918], [5.1, 7.194, 6.209], [10.784, 3.828, 6.958], [0.989, 0.415, 5.449], [7.539, 4.578, 1.913], [4.581, 9.496, 6.66], [3.545, 2.756, 6.424], [2.777, 8.847, 3.491], [7.088, 6.615, 3.091], [8.703, 9.715, 4.963], [7.96, 7.796, 9.675], [4.094, 4.943, 3.938], [6.929, 10.286, 3.457], [8.416, 1.887, 5.027], [1.413, 0.726, 1.241], [10.071, 8.19, 2.128], [2.585, 9.173, 8.285], [4.579, 10.197, 4.336]]}}, "run_times": ["melt and quenches on learned NEPs in LAMMPS, and an anneal on PET-MAD-S 1.6, 6 runs (99 to 101 atoms): 4,663 to 5,884 s each on 4 vCPUs (AMD EPYC).", "r²SCAN+rVV10 relaxation in VASP, 6 runs (99 to 101 atoms): 346 to 851 s each on 16 vCPUs (AMD EPYC, Intel Xeon).", "r²SCAN response to a field in VASP, with no result, 3 runs: 25 to 53 s each on 16 vCPUs (AMD EPYC, Intel Xeon).", "r²SCAN+rVV10 elastic constants in VASP, 4 runs (99 to 101 atoms): 609 to 833 s each on 16 vCPUs (AMD EPYC, Intel Xeon).", "HSE06 levels in VASP, 4 runs (99 to 101 atoms): 45 to 54 s each on 16 vCPUs (AMD EPYC, Intel Xeon).", "r²SCAN optical spectrum in VASP, 4 runs (99 to 101 atoms): 184 to 223 s each on 16 vCPUs (AMD EPYC, Intel Xeon).", "r²SCAN response to a field in VASP (101 atoms): 1,045 s on 16 vCPUs (AMD EPYC).", "r²SCAN+rVV10 force constants in VASP (101 atoms): 621 s on 16 vCPUs (AMD EPYC).", "r²SCAN+rVV10 elastic constants in VASP, with no result, 2 runs: 308 to 406 s each on 16 vCPUs (AMD EPYC, Intel Xeon)."]}